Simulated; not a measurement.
{"formula": "LiBaB9O15", "space_group": "R-3c", "property": "a calculation that gave no result", "of": "the gap's shift by zero-point motion and by warming, and its slope", "method": {"name": "the gap with temperature, starting from the crystal as relaxed in r²SCAN", "program": "Our DFT code for the ground state", "settings": {"functional": "PBEsol"}, "in_general": "Second-order perturbation theory (Allen, Heine and Cardona, non-adiabatic) shifts the ground state's band edges by PBEsol's or r²SCAN's harmonic phonons, corrected for long polar waves. Thermal expansion comes from a learned potential, which relaxes the crystal itself, and its effect from the ground state's method. Anharmonicity, spin–orbit coupling and excitons are omitted. PBE's zero-point shifts mostly lie within 25% of measured ones (Miglio and others, 2020), and slopes are usually too gentle. A run that names no functional takes r²SCAN where the tool allows that for the crystal, and otherwise PBEsol. In our tests on 15 crystals, r²SCAN's zero-point shifts were 40% over measured ones at the median. PBEsol's shifts are ABINIT's or Quantum ESPRESSO 7.5's, with our own pseudopotentials. r²SCAN's are VASP's, from displaced supercells. Our scripts join the sums and work out α, the expansion, supercells' force constants and, outside ABINIT, the longest waves."}, "notes": ["Its times may leave out other runs that it had begun."], "structure": {"cell": {"a": 11.019, "c": 17.066}, "sites": [["Li", "6a", 0, 0, 0.25], ["Ba", "6b", 0, 0, 0], ["B", "18e", 0.4309, 0, 0.25], ["B", "36f", 0.0652, 0.2688, 0.1888], ["O", "18e", 0.1725, 0, 0.25], ["O", "36f", 0.0158, 0.2686, 0.9723], ["O", "36f", 0.1056, 0.5513, 0.7936]], "relaxed_in": "r²SCAN", "starting_structure": "a measured one from the Crystallography Open Database"}, "notes_on_the_results": {"notes": ["On the meshes that this cell's shape and symmetry call for, the gap with temperature could outlast the 20 hours that a run is given here."]}}